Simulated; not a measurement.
{"material": "amorphous SiO₂/largely crystalline HfO₂ with an oxide layer of 75% Pm and 25% Sn", "family": "dipole layers between amorphous silica and largely crystalline hafnia", "design": {"dopant": "Sn", "codopant": "Pm", "share": 75}, "added_cations_1e14_per_cm2": {"Pm": 5.44, "Sn": 1.81}, "method": "Learned potentials made this structure. NEP89 quenched the two films, and PET-MAD relaxed them, and then, with every mass set to 25 u, melted the middle of the stack at 5000 K, held it at 3200 K for 4.5 ps, cooled it to 1400 K in 9 ps and then to 100 K, and relaxed it. r²SCAN in our DFT code at 500 eV (PAW, Γ point, dipole correction) then relaxed it for up to 12 steps, towards 0.12 eV/Å. Atoms tagged 0 stayed where the potentials put them, and those tagged 2 moved as one body. The undoped stacks' and crystalline oxides' values were calculated beforehand in our DFT code, with the same PAW files. A threshold shift is the vacuum step of a blank, which is the same stack with a layer of HfO₂, less this stack's. The learned potential is poor for open 4f shells, so it melted La in place of Pm, and only the DFT relaxation tells the two apart. There Pm is trivalent, with its 4f electrons held in the core, so their levels are left out of the gap.", "check_against_measurements": "This method missed its check: for six elements, differences between mean shifts were 0.32 V off, where 0.25 was allowed and predicting no change gives 0.44. That supports a large change's direction, and not its size. The other quantities are unchecked. No measured shift was compared for Pm. No measured shift was compared for Sn.", "limits": "There is no silicon channel, gate metal or fixed charge, and the layer was put at the interface by hand. The potentials have no explicit long-range electrostatics. PET-MAD's energies favour large dipoles more than r²SCAN's do, so it probably exaggerates differences between layers. The slab's free faces can set its gap. The melt's height is fixed by an assumed volume for each oxide, which the added thickness mostly repeats.", "note": "This is one small glass. Its step scatters from glass to glass by 0.6 to 1.2 V, depending on the layer, so only the mean of many is a prediction. A state's shares are as our DFT code divides it among the atoms, and another division would give other shares.", "caution": "Some of these results are doubtful; see the notes after them.", "zero_of_the_shifts": "The blank only adds HfO₂ to HfO₂, which should shift nothing, yet its vacuum step lies 0.26 ± 0.05 V from that of the stack with no layer, for an unknown cause. So the zero of these shifts is unsure by about that much, and those from the blank were mostly more negative than the measured ones.", "threshold_shift_of_all_cells_V": {"mean": -0.425, "standard_error": 0.08, "cells": 123, "mean_from_the_stack_with_no_layer": -0.168}, "r2SCAN": {"vacuum_step_hafnia_less_silica_eV": -0.2, "slab_gap_eV": 3.197, "highest_filled_state_shares": {"O": 0.95, "Si": 0.0, "Hf": 0.0, "Pm": 0.03, "Sn": 0.02}, "lowest_empty_state_shares": {"O": 0.57, "Si": 0.02, "Hf": 0.07, "Pm": 0.04, "Sn": 0.29}, "threshold_shift_V": -1.393, "largest_force_left_eV_per_angstrom": 0.296, "dopants": {"Pm": {"effective_coordination_number": 5.62, "oxygen_bond_angstrom": 2.354, "share_of_its_oxygens_on_Si": 0.22, "share_of_its_oxygens_on_Hf": 0.59}, "Sn": {"effective_coordination_number": 4.34, "oxygen_bond_angstrom": 2.001, "share_of_its_oxygens_on_Si": 0.11, "share_of_its_oxygens_on_Hf": 0.67}}, "Si_O_Si_bridges": 46, "oxygens_on_one_Si": 4, "O_O_bonds": 0}, "structure_from_the_learned_potentials": {"cell_angstrom": [10.5, 10.5, 30.0], "elements": "O O O Si O O Si O O Si Si Si O O Si Si O Si O Si O Si Si Si O O Si O Si O O O Si Si O O Si O O Si O O Si O O O O O O O O O O Si O Si Si O O Si O O O O O O O O Si O O O O O O O Hf Hf Hf Hf Hf Hf O Hf O Hf O O O O Hf O Hf O O O Hf O O Hf O O O O O O Hf Hf O O O O Hf Hf O O O O O O O O O O Hf O O O O O Hf Hf Hf Hf O Hf O Hf O O O O O Hf Pm O Pm O Pm Sn O O Sn O O O O Pm O O Pm O Pm O O", "tags": "100100001000001110111101111100100010100001000010111100110001100001110101211222212111111212221122221122111111212121212111212221212211222212121221111111111111111111111", "positions_angstrom": [[1.711, 10.027, 13.279], [1.394, 6.51, 7.755], [8.62, 4.161, 5.498], [0.57, 6.324, 11.247], [8.257, 10.079, 9.037], [5.277, 7.773, 5.969], [3.845, 8.242, 6.537], [9.301, 0.424, 6.936], [5.147, 8.185, 10.559], [4.896, 7.31, 9.248], [1.675, 0.043, 9.123], [8.517, 4.153, 8.625], [9.757, 8.275, 7.669], [2.667, 0.768, 8.086], [7.96, 10.242, 10.632], [7.13, 2.415, 11.36], [5.792, 2.262, 12.311], [6.628, 7.547, 6.823], [4.334, 5.933, 9.941], [2.658, 0.198, 12.209], [4.103, 2.081, 10.258], [7.167, 8.846, 14.5], [4.367, 3.67, 6.54], [5.457, 9.173, 11.786], [8.707, 9.044, 11.435], [10.252, 4.955, 11.595], [8.619, 5.013, 11.498], [0.101, 7.437, 12.369], [2.022, 5.938, 6.372], [6.277, 7.185, 8.39], [6.379, 10.24, 10.987], [3.202, 4.806, 6.406], [3.911, 0.792, 7.075], [8.727, 9.536, 7.587], [6.548, 2.655, 9.858], [3.847, 7.892, 8.141], [9.009, 7.834, 12.482], [3.892, 2.138, 6.117], [4.679, 3.568, 8.13], [0.535, 7.675, 8.475], [0.061, 2.708, 6.666], [7.92, 3.667, 12.103], [7.195, 4.681, 6.168], [7.486, 8.92, 6.755], [1.434, 8.998, 8.719], [0.747, 5.16, 5.655], [4.285, 6.584, 12.662], [3.81, 9.864, 6.295], [0.083, 6.977, 9.864], [8.268, 1.233, 11.293], [6.717, 7.677, 15.653], [3.159, 1.707, 12.621], [7.202, 4.192, 7.706], [10.064, 4.243, 6.317], [8.191, 6.454, 12.107], [3.765, 5.695, 11.464], [5.148, 2.332, 9.058], [7.341, 6.294, 6.107], [0.371, 0.977, 8.922], [4.24, 2.568, 11.797], [2.108, 0.115, 10.676], [2.702, 7.331, 5.783], [9.688, 4.899, 7.768], [8.979, 2.593, 8.742], [5.714, 4.137, 5.69], [2.137, 6.089, 11.396], [3.9, 4.129, 11.856], [8.219, 4.981, 9.95], [9.943, 1.676, 7.79], [6.425, 2.217, 16.491], [5.21, 1.019, 8.071], [4.038, 9.772, 12.26], [9.956, 0.838, 24.502], [2.609, 0.142, 16.948], [10.002, 4.389, 20.784], [1.207, 3.232, 22.487], [2.959, 4.649, 22.968], [1.207, 1.986, 24.074], [8.212, 7.231, 24.078], [9.933, 5.699, 19.104], [6.459, 4.65, 22.967], [8.247, 2.933, 20.29], [2.91, 1.837, 20.564], [6.449, 5.602, 19.25], [6.157, 5.453, 16.99], [2.969, 0.38, 19.036], [6.468, 4.35, 20.854], [8.218, 8.48, 22.495], [4.674, 4.413, 18.978], [1.208, 5.759, 22.687], [9.96, 9.895, 22.98], [1.21, 8.481, 22.494], [1.181, 3.019, 20.334], [6.438, 7.084, 20.6], [9.963, 8.527, 24.457], [2.958, 8.529, 24.45], [8.208, 1.984, 24.072], [2.956, 3.282, 24.443], [8.216, 4.466, 18.898], [4.736, 7.03, 16.719], [9.957, 3.28, 24.448], [4.707, 0.511, 22.684], [9.883, 7.14, 20.462], [9.947, 9.626, 20.841], [3.012, 7.11, 20.575], [3.329, 5.648, 16.958], [4.747, 8.395, 20.381], [2.9, 5.678, 19.142], [4.71, 5.763, 22.679], [10.011, 1.834, 20.614], [6.456, 3.28, 24.438], [2.863, 4.397, 20.785], [2.956, 9.897, 22.977], [8.126, 8.348, 20.33], [2.963, 6.086, 24.496], [6.446, 1.908, 20.245], [8.21, 0.507, 22.688], [1.299, 6.99, 18.728], [1.157, 4.463, 18.759], [10.319, 10.479, 16.946], [2.958, 0.841, 24.499], [7.266, 10.313, 15.076], [1.206, 0.509, 22.69], [4.705, 3.237, 22.484], [6.458, 9.898, 22.976], [7.935, 6.912, 18.532], [6.46, 6.087, 24.495], [6.46, 9.586, 20.821], [8.214, 3.232, 22.486], [8.211, 5.76, 22.684], [9.941, 0.363, 19.085], [4.694, 2.909, 20.376], [4.706, 1.987, 24.068], [4.711, 7.233, 24.074], [9.959, 6.085, 24.5], [9.96, 4.646, 22.972], [4.392, 1.838, 18.529], [1.21, 7.232, 24.079], [9.908, 6.255, 17.069], [6.461, 8.529, 24.448], [2.981, 9.635, 20.837], [4.709, 8.485, 22.492], [6.456, 0.84, 24.497], [1.23, 8.246, 20.437], [6.524, 0.544, 18.246], [2.343, 3.012, 16.025], [0.667, 4.759, 15.728], [8.553, 4.687, 15.261], [1.194, 8.513, 16.775], [7.984, 6.146, 16.457], [1.239, 9.6, 18.977], [4.569, 9.629, 18.776], [1.165, 1.465, 16.548], [3.558, 8.207, 15.746], [8.517, 1.746, 18.603], [8.367, 9.579, 18.787], [10.235, 2.487, 15.609], [2.598, 7.871, 13.617], [1.195, 6.838, 15.025], [8.639, 8.256, 13.992], [8.071, 2.211, 15.089], [6.218, 8.686, 13.141], [4.489, 3.374, 16.758], [1.171, 1.717, 18.634], [4.744, 7.017, 18.704]]}, "structure_after_r2SCAN": {"cell_angstrom": [10.5, 10.5, 30.0], "elements": "O O O Si O O Si O O Si Si Si O O Si Si O Si O Si O Si Si Si O O Si O Si O O O Si Si O O Si O O Si O O Si O O O O O O O O O O Si O Si Si O O Si O O O O O O O O Si O O O O O O O Hf Hf Hf Hf Hf Hf O Hf O Hf O O O O Hf O Hf O O O Hf O O Hf O O O O O O Hf Hf O O O O Hf Hf O O O O O O O O O O Hf O O O O O Hf Hf Hf Hf O Hf O Hf O O O O O Hf Pm O Pm O Pm Sn O O Sn O O O O Pm O O Pm O Pm O O", "tags": "100100001000001110111101111100100010100001000010111100110001100001110101211222212111111212221122221122111111212121212111212221212211222212121221111111111111111111111", "positions_angstrom": [[1.618, 10.087, 13.263], [1.394, 6.51, 7.755], [8.62, 4.161, 5.498], [0.519, 6.31, 11.211], [8.257, 10.079, 9.037], [5.277, 7.773, 5.969], [3.845, 8.242, 6.537], [9.301, 0.424, 6.936], [5.042, 8.228, 10.538], [4.896, 7.31, 9.248], [1.675, 0.043, 9.123], [8.517, 4.153, 8.625], [9.757, 8.275, 7.669], [2.667, 0.768, 8.086], [7.9, 10.26, 10.609], [7.085, 2.409, 11.368], [5.722, 2.248, 12.269], [6.628, 7.547, 6.823], [4.342, 5.94, 9.959], [2.596, 0.25, 12.212], [4.057, 2.124, 10.223], [7.099, 8.861, 14.416], [4.367, 3.67, 6.54], [5.387, 9.257, 11.721], [8.632, 9.043, 11.384], [10.218, 4.955, 11.594], [8.581, 5.008, 11.491], [0.06, 7.488, 12.265], [2.022, 5.938, 6.372], [6.277, 7.185, 8.39], [6.296, 10.28, 10.851], [3.202, 4.806, 6.406], [3.911, 0.792, 7.075], [8.727, 9.536, 7.587], [6.538, 2.648, 9.845], [3.847, 7.892, 8.141], [8.959, 7.853, 12.432], [3.892, 2.138, 6.117], [4.679, 3.568, 8.13], [0.535, 7.675, 8.475], [0.061, 2.708, 6.666], [7.869, 3.671, 12.024], [7.195, 4.681, 6.168], [7.486, 8.92, 6.755], [1.434, 8.998, 8.719], [0.747, 5.16, 5.655], [4.205, 6.633, 12.678], [3.81, 9.864, 6.295], [0.049, 6.941, 9.818], [8.209, 1.217, 11.303], [6.525, 7.593, 15.349], [3.072, 1.763, 12.567], [7.202, 4.192, 7.706], [10.064, 4.243, 6.317], [8.16, 6.457, 12.095], [3.739, 5.718, 11.475], [5.148, 2.332, 9.058], [7.341, 6.294, 6.107], [0.371, 0.977, 8.922], [4.194, 2.594, 11.767], [2.078, 0.11, 10.672], [2.702, 7.331, 5.783], [9.688, 4.899, 7.768], [8.979, 2.593, 8.742], [5.714, 4.137, 5.69], [2.1, 6.121, 11.368], [3.872, 4.16, 11.872], [8.226, 5.019, 9.923], [9.943, 1.676, 7.79], [6.055, 2.065, 16.154], [5.21, 1.019, 8.071], [3.973, 9.825, 12.246], [9.647, 0.945, 23.954], [2.36, 0.254, 16.448], [9.699, 4.501, 20.205], [0.898, 3.338, 21.938], [2.65, 4.755, 22.419], [0.898, 2.092, 23.526], [7.903, 7.337, 23.529], [9.607, 5.832, 18.577], [6.15, 4.756, 22.418], [7.94, 3.043, 19.73], [2.598, 1.953, 20.09], [6.171, 5.739, 18.796], [5.838, 5.486, 16.628], [2.674, 0.51, 18.55], [6.195, 4.436, 20.327], [7.909, 8.586, 21.946], [4.382, 4.53, 18.518], [0.899, 5.866, 22.139], [9.65, 10.001, 22.432], [0.901, 8.587, 21.946], [0.897, 3.141, 19.788], [6.12, 7.211, 20.134], [9.654, 8.634, 23.908], [2.649, 8.635, 23.902], [7.899, 2.09, 23.524], [2.647, 3.388, 23.894], [7.886, 4.534, 18.335], [4.51, 7.126, 16.24], [9.648, 3.386, 23.899], [4.398, 0.617, 22.135], [9.64, 7.255, 19.965], [9.655, 9.751, 20.278], [2.683, 7.237, 20.033], [3.099, 5.724, 16.468], [4.451, 8.51, 19.858], [2.63, 5.807, 18.641], [4.401, 5.87, 22.131], [9.684, 1.946, 19.998], [6.147, 3.387, 23.89], [2.538, 4.515, 20.248], [2.647, 10.004, 22.428], [7.852, 8.456, 19.792], [2.654, 6.193, 23.947], [6.186, 2.009, 19.7], [7.901, 0.613, 22.14], [0.987, 7.128, 18.095], [0.91, 4.597, 18.18], [10.051, 10.821, 16.307], [2.649, 0.947, 23.95], [7.173, 10.255, 15.139], [0.897, 0.615, 22.141], [4.396, 3.343, 21.935], [6.148, 10.004, 22.427], [7.76, 6.986, 18.182], [6.151, 6.193, 23.946], [6.151, 9.711, 20.248], [7.905, 3.338, 21.938], [7.902, 5.866, 22.135], [9.644, 0.491, 18.492], [4.396, 3.009, 19.863], [4.397, 2.093, 23.52], [4.402, 7.339, 23.525], [9.65, 6.191, 23.951], [9.65, 4.753, 22.423], [4.096, 1.938, 18.078], [0.901, 7.338, 23.53], [9.52, 6.027, 16.492], [6.152, 8.635, 23.899], [2.665, 9.756, 20.286], [4.4, 8.592, 21.943], [6.146, 0.946, 23.948], [0.908, 8.37, 19.872], [6.138, 0.571, 17.848], [2.422, 3.105, 15.523], [0.94, 4.983, 15.68], [7.739, 4.257, 14.825], [1.011, 8.822, 16.239], [7.664, 5.833, 15.912], [0.907, 9.74, 18.404], [4.254, 9.722, 18.238], [1.083, 1.707, 16.017], [3.325, 8.366, 15.377], [8.242, 1.882, 17.892], [8.062, 9.723, 18.254], [10.275, 2.988, 15.3], [2.428, 7.922, 13.348], [1.05, 7.02, 14.761], [8.601, 8.301, 13.935], [8.166, 2.022, 15.488], [6.221, 8.794, 13.013], [4.451, 3.469, 16.368], [0.944, 1.861, 18.106], [4.473, 7.128, 18.21]]}, "notes_on_the_results": {"known_limit": "Where our DFT code holds a lanthanide's 4f shell in the core, it uses pslibrary's PAW files with an added f projector. That projector was set by agreement with VASP, so a repeat in VASP isn't wholly independent. "}, "run_times": ["melt and quench of 2 cells with the learned potential PET-MAD, 64 runs (165 atoms): 2,199 to 6,314 s each on 4 vCPUs (AMD EPYC, Intel Xeon).", "r²SCAN relaxation in our DFT code, 126 runs (165 atoms): 157 to 1,215 s each on 16 vCPUs (AMD EPYC, Intel Xeon).", "HSE06 single point in our DFT code, 4 runs (165 atoms): 413 to 1,012 s each on 16 vCPUs (AMD EPYC, Intel Xeon)."]}